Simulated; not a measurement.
{"formula": "MgSb", "space_group": "Pbca", "property": "dielectric response", "method": {"name": "r²SCAN perturbation theory for the field, and r²SCAN+rVV10 finite displacements for the vibrations, at 0 K", "program": "dft", "known_error": "In our tests against measurements, in r²SCAN, electronic permittivities of main-group and closed-shell compounds were typically 4% too high (65 crystals), and static ones under 20 were 4% off (85, mostly measured at room temperature)."}, "notes": ["In our tests on crystals that have gaps under 1.5 eV and no Pb or Bi, the electronic permittivity was up to 40% off.", "The indices and the reflectance, at normal incidence, hold well below the gap and above the vibrations, and the polarisability is by Clausius and Mossotti's relation. A single permittivity is a mean over directions, and the single index and the reflectance follow from the mean electronic permittivity. The principal indices are listed lowest first, and the birefringence is their spread.", "Tensors have x along a and y in the plane of a and b, and a Born tensor is that of the atom at its site's listed position, with a row for each direction of the field.", "The listed frequencies are harmonic, at Γ and transverse, with each degenerate set given once. Stability away from Γ wasn't calculated.", "The values leave out spin–orbit coupling.", "The remaining notes are on the crystal's structure and ground state.", "Without spin–orbit coupling, a narrow gap in r²SCAN+rVV10 of a compound of Sb, Te, Hg or Tl can be too wide as well as too narrow."], "caution": "Some of these results are doubtful; see the notes after them.", "structure": {"cell": {"a": 6.295, "b": 8.444, "c": 8.501}, "sites": [["Mg", "8c", 0.0302, 0.1227, 0.1439], ["Sb", "8c", 0.1534, 0.5742, 0.9016]], "relaxed_in": "r²SCAN+rVV10", "starting_structure": "a guess, made by putting other elements into another crystal's structure, and relaxing or resizing it with learned potentials"}, "values": {"static_permittivity": 18.4, "electronic_permittivity": 12.4, "ionic_permittivity": 6.06, "refractive_index": 3.52, "principal_refractive_indices": [3.323, 3.505, 3.717], "birefringence": 0.394, "reflectance_below_the_gap": 0.311, "electronic_polarisability_Å3_per_formula_unit": 10.7, "static_permittivity_tensor": [[20.1, 0, 0], [0, 16.7, 0], [0, 0, 18.6]], "electronic_permittivity_tensor": [[13.8, 0, 0], [0, 11.0, 0], [0, 0, 12.3]], "born_charges_e": [{"site": "Mg", "mean": 2.11, "tensor": [[2.24, 0.25, -0.17], [-0.1, 2.1, -0.08], [0.16, -0.32, 2.0]]}, {"site": "Sb", "mean": -2.11, "tensor": [[-2.24, 0.33, -0.67], [0.29, -2.1, -0.18], [-0.74, -0.4, -2.0]]}], "infrared_active_frequencies_cm-1": [46, 55, 64, 65, 96, 120, 148, 151, 170, 205, 212, 224, 253, 258, 263], "permittivity_that_each_adds": [0.69, 0.61, 0.11, 0.0, 0.0, 0.11, 0.57, 0.39, 0.9, 0.0, 1.24, 0.38, 0.06, 0.8, 0.2], "other_optical_frequencies_cm-1": [33, 49, 58, 59, 68, 81, 86, 92, 111, 113, 126, 151, 155, 159, 160, 163, 175, 181, 197, 200, 219, 227, 229, 229, 241, 254, 259, 261, 270, 281], "highest_polar_longitudinal_frequency_cm-1": 286}, "ground_state": {"method": "r²SCAN+rVV10", "program": "dft", "energy_above_hull_meV_per_atom": 44, "magnetic_order": "none"}, "notes_on_the_results": {"notes": ["The least direct gap is only 1.42 eV in r²SCAN+rVV10, whose gaps are usually too narrow, so the electronic permittivity and the figures that grow with it may be too large. In our tests r²SCAN's ε∞ was 7% above measurement in GaAs, but 29% in Cu₂O, whose band edge has d states.", "Of the 6.06 that the ions add to the mean permittivity, 1.24 comes from the vibration at 212 cm⁻¹ (kinetic energy 83% Mg and 17% Sb), 0.90 from that at 170 cm⁻¹ (70% Mg and 30% Sb) and 0.80 from that at 258 cm⁻¹ (85% Mg and 15% Sb). The lowest vibration that adds 0.1 or more is at 46 cm⁻¹ (86% Sb and 14% Mg), and adds 0.69. The polar vibrations' mean frequency, weighted by what each adds and taken over inverse squares, is 94 cm⁻¹.", "The lowest optical vibration's kinetic energy is 85% Sb and 15% Mg, and the highest one's 98% Mg.", "The structure's symmetry forbids piezoelectricity."]}, "run_times": {"this_property": ["r²SCAN+rVV10 finite-difference Γ-point phonons with their ground state (16 atoms, 54 k-points): 2.1 min on 16 vCPUs (Intel Xeon).", "r²SCAN DFPT permittivity and Born charges with their ground state (16 atoms, 54 k-points, 250-point k-mesh for the density and further k-points of its own for the field's response): 4.5 min on 16 vCPUs (Intel Xeon).", "Together these used 1.7 vCPU-hours."]}}